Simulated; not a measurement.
{"formula": "V3Mo6Cr2", "space_group": "C2/m", "property": "Bader charges", "method": {"name": "r²SCAN, with Bader's analysis of the density", "program": "our DFT code", "known_error": "In our tests on over 100 crystals, our DFT code's and VASP's mean charges of an element differed by 0.01 e in the median, and by about 0.3 e at most, in perchlorates, where our DFT code's match a calculation with all the electrons."}, "notes": ["Sites are numbered by element in the order of the structure's list, and are given only where an element's atoms differ by 0.05 e or more.", "A Bader charge is not an oxidation state: in a salt it's usually smaller, and in an alloy it also counts how the atoms share the space.", "Our own script averages the atoms' charges, and gives any maximum of the density on a bond between two like atoms of a non-metal or metalloid to those atoms.", "Electrons between the atoms, as in an electride, count as an atom's unless the density has a maximum there.", "The remaining notes are on the crystal's structure and ground state.", "r²SCAN puts the magnetic metals Cr, Fe and Co too low in energy beside many of their compounds, so one that has been made can seem unstable, most of all where that element is among its competing phases.", "r²SCAN can give a metal moments that are too large, or that the real one lacks, and can choose the wrong order."], "structure": {"cell": {"a": 27.618, "b": 4.334, "c": 2.669, "beta": 93.77}, "sites": [["V", "2a", 0, 0, 0], ["V", "4i", 0.1806, 0, 0.4564], ["Mo", "4i", 0.089, 0, 0.7357], ["Mo", "4i", 0.2731, 0, 0.1784], ["Mo", "4i", 0.3648, 0, 0.9125], ["Cr", "4i", 0.4575, 0, 0.6346]], "relaxed_in": "r²SCAN", "starting_structure": "a calculated one from the Alexandria database"}, "values": {"mean_charges_e": {"V": 0.62, "Mo": -0.32, "Cr": 0.04}, "charges_of_unlike_sites_e": {"V1": 0.52, "V2": 0.67, "Mo1": -0.36, "Mo2": -0.33, "Mo3": -0.28}, "mean_basin_volumes_Å3": {"V": 11.2, "Mo": 16.6, "Cr": 13.1}}, "ground_state": {"method": "r²SCAN", "program": "our DFT code", "energy_above_hull_meV_per_atom": 75, "magnetic_order": "antiferromagnetic"}, "run_times": {"this_property": ["Our DFT code, r²SCAN single point with Bader charges (22 atoms, 324 k-points, spin-polarised): 1.9 min on 16 vCPUs (AMD EPYC)."]}}